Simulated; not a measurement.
{"formula": "Sc4HfIr5", "space_group": "P4/mmm", "property": "optical response and colour of a metal", "method": {"name": "r²SCAN", "program": "dft", "known_error": "In our tests on 21 metals, its reflectance near 633 nm missed the measured one by 4 percentage points in the median, but by 19 to 28 in copper, TiN and AuAl₂, and in an earlier test by 38 in VN."}, "notes": ["The spectrum is that of independent particles, without local fields or spin–orbit coupling. The free electrons' damping isn't calculated, but taken as 0.1 eV. The transitions between bands are smeared by 0.1 eV, and their lifetimes, which would smooth peaks and dips, are left out.", "A reflectance is a flat surface's at normal incidence, and the colour is that of its mirror reflection in daylight. They and ε are means over polarisations. The film is free-standing and has that mean ε, and the sunlight is AM1.5G. The sphere is far smaller than the wavelength, and a value for a range is a mean over photon energy. The dip is the lowest clear local minimum from 390 to 750 nm, and its place is only rough.", "The lowest plasmon is taken as the first energy at which ε₁ rises through zero with an ε₂ under 2, or under 5 if that zero is sharp. The strongest peak of energy loss can lie far higher. Over 8 eV ε₁ often grazes zero, so the plasmon can be many eV wide, and another zero could have counted. Its energy hasn't been tested against measurement."], "values": {"unscreened_plasma_energy_of_free_electrons_eV": 5.09, "least_unscreened_plasma_energy_over_polarisations_eV": 3.32, "polarisation_of_plasmon_and_onset": "along c", "lowest_plasmon_eV": 13.11, "interband_onset_eV": null, "reflectance_percent": {"450 nm": 35, "550 nm": 47, "633 nm": 61, "650 nm": 63}, "permittivity_at_633_nm": {"ε1": -5.6, "ε2": 14}, "dip_in_reflectance": {"wavelength_nm": 420, "reflectance_percent": 34}, "interband_ε2": {"0.5 eV": 37, "0.75 eV": 42, "1 eV": 40, "1.25 eV": 35, "1.5 eV": 27, "2 eV": 13, "3 eV": 9.0, "5 eV": 18}, "plasmonic_quality_−ε1/ε2_at_633_nm": 0.41, "colour_CIELAB": {"L*": 75, "a*": 6, "b*": 15, "C*": 16}, "sunlight_absorbed_by_an_opaque_piece_percent": 39, "daylight_through_a_10_nm_film_percent": 36, "width_of_hyperbolic_range_eV": 0.0, "absorption_of_a_small_sphere_in_water_um2_per_um3": {"400 to 700 nm": 20, "700 to 1350 nm": 3.7}, "mean_interband_ε2_from_800_to_2500_nm": 37}, "structure": {"cell": {"a": 3.153, "c": 16.891}, "sites": [["Sc", "2g", 0, 0, 0.2052], ["Sc", "2g", 0, 0, 0.4018], ["Hf", "1a", 0, 0, 0], ["Ir", "1d", 0.5, 0.5, 0.5], ["Ir", "2h", 0.5, 0.5, 0.0996], ["Ir", "2h", 0.5, 0.5, 0.3019]], "relaxed_in": "r²SCAN", "starting_structure": "a calculated one from the Alexandria database"}, "ground_state": {"method": "r²SCAN", "program": "dft", "energy_above_hull_meV_per_atom": 14, "magnetic_order": "none"}, "notes_on_the_results": {"notes": ["The free electrons' plasma energy is 5.09 eV (3.3 across c and 7.5 along c). The plasmon is given for light polarised along c, where the crystal conducts best. That polarisation's ε₁ first rises through zero at 2.46 eV, but with an ε₂ of 5.1 that is too damped to count as a plasmon. The lowest zero that is sharp, or has little loss, is the plasmon at 13.11 eV.", "Up to 8 eV, the mean ε₂ of the transitions between bands has a local peak of 20 at 4.6 eV. For light polarised along c, the ε₂ of the transitions between bands is already over 1 at 0.3 eV, the lowest energy that is looked at, so no onset is given. A clear window, in which it stays under 1 just above the plasmon, is looked for only where the plasmon lies under 5 eV.", "At 633 nm, depending on the polarisation, it reflects 58% across c and 67% along c, a contrast of 10 points by the unrounded values.", "Between 0.5 and 5 eV, a small sphere of it in water absorbs with its most prominent peak at 2.22 eV, where its cross-section for each volume is 25 μm² per μm³ and ε is −2.6 + 5.2i for the polarisation that absorbs most. The sphere's plasmon needs ε₁ near −3.5 and a small ε₂.", "From 0.49 eV to 1.20 eV, ε₁ is negative for one polarisation and positive for another, and that is the widest of several such stretches. But to count as hyperbolic it has to be larger in size than ε₂ in both, and no such range is 0.05 eV wide. Within that stretch it comes nearest at 0.84 eV, where ε is 15 + 51i across c and −72 + 32i along c."]}, "run_times": {"this_property": ["r²SCAN single point with independent-particle optics (10 atoms, 392 k-points, 180 bands, k·p interpolation between the k-points): 3.9 min on 4 vCPUs (AMD EPYC)."]}}